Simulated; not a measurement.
{"formula": "Cd5ZnBr12", "space_group": "C2/m", "property": "spin–orbit splittings at the band edges", "method": {"name": "r²SCAN with spin–orbit coupling", "program": "dft", "known_error": "In our tests on 11 semiconductors with no atom heavier than tellurium, r²SCAN's split-off energies were typically 5% under the measured ones (in Carrier and Wei, arXiv:cond-mat/0403409), while its gaps are usually too narrow, and its spin splittings have had only one test against measurement (Sakano et al., arXiv:1205.3005)."}, "notes": ["The bands, and so the gap, were made self-consistent with spin–orbit coupling, with no atom moved.", "The crystal has an inversion, which with time reversal keeps every level twofold, so no band's spins are split.", "The remaining notes are on the crystal's structure and ground state.", "The gap of a halide in r²SCAN+rVV10 is typically 25 to 35% too narrow, by our tests."], "values": {"r²SCAN_gap_without_the_coupling_eV": 3.53, "r²SCAN_gap_with_the_coupling_eV": 3.38, "valence_top_at": "Γ", "conduction_bottom_at": "Γ", "valence_spin_splitting_meV": 0, "valence_spin_splitting_coefficient_α_eV_Å": 0, "conduction_spin_splitting_meV": 0, "conduction_spin_splitting_coefficient_α_eV_Å": 0}, "structure": {"cell": {"a": 6.823, "b": 11.818, "c": 12.752, "beta": 100.27}, "sites": [["Cd", "2a", 0, 0, 0], ["Cd", "4g", 0, 0.3329, 0], ["Cd", "4h", 0, 0.1667, 0.5], ["Zn", "2d", 0, 0.5, 0.5], ["Br", "4i", 0.2235, 0, 0.6208], ["Br", "4i", 0.3749, 0, 0.1256], ["Br", "8j", 0.1986, 0.3416, 0.6207], ["Br", "8j", 0.1243, 0.1668, 0.8731]], "relaxed_in": "r²SCAN+rVV10", "starting_structure": "a calculated one from the Alexandria database"}, "ground_state": {"method": "r²SCAN+rVV10", "program": "dft", "energy_above_hull_meV_per_atom": 11, "magnetic_order": "none"}, "notes_on_the_results": {"notes": ["Without the coupling, neither edge is a threefold level that lies clear of the other bands, so no split-off energy is given."]}, "run_times": {"this_property": ["r²SCAN single point (18 atoms, 24 k-points): 10 s on 4 vCPUs (AMD EPYC).", "r²SCAN single point (18 atoms, 105 k-points): 7 s on 16 vCPUs (AMD EPYC).", "r²SCAN single point with band energies, 2 runs (18 atoms, 24 k-points): 5 s (bands at 32 k-points) and 16 s (bands at 55 k-points) on 16 vCPUs.", "r²SCAN+SOC single point with band energies (18 atoms, 24 k-points, with a search for the band edges over many further k-points): 21 s on 16 vCPUs (AMD EPYC).", "Together these used 14 vCPU-minutes."]}}